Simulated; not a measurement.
{"formula": "PtRhTe4", "space_group": "P2/m", "property": "surface energy and work function", "of": {"face": "(1 0 0)", "termination": "2 Te, with PtRh at 1.34 Å beneath it as cut"}, "method": {"name": "r²SCAN+rVV10 on a slab", "program": "dft", "known_error": "In our r²SCAN tests, work functions were 0.2 eV too low on average and up to 0.7 (37 faces of 16 crystals), and five elements' mean surface energies within 21% of measurement; compounds' are untested."}, "notes": ["The surface stress is rough: in our test on one face of a metal, it went from 0.8 to 1.9 N/m with the mesh and the thickness.", "Layers, chains or molecules can stay where the learned potential left them, with forces under the limit, so the outer atoms' moves are unsure.", "The cut breaks no bond between nearest neighbours.", "The slab is bare and stoichiometric. A learned potential (PET-OMat) chose its cut and starting positions, from which r²SCAN+rVV10 relaxed it. A reconstruction may have been missed, and no other thickness was tried.", "The values leave out spin–orbit coupling."], "values": {"surface_energy_J_per_m2": 0.36, "cleavage_energy_meV_per_A2": 45.4, "work_function_eV": 5.09, "tensile_surface_stress_averaged_over_directions_N_per_m": 0.9, "outer_atoms_move_out_from_slab_middle_A": {"Te": 0.01}}, "structure": {"cell": {"a": 5.298, "b": 3.998, "c": 6.935, "beta": 90.03}, "sites": [["Pt", "1a", 0, 0, 0], ["Rh", "1f", 0, 0.5, 0.5], ["Te", "2m", 0.2531, 0, 0.6621], ["Te", "2n", 0.2533, 0.5, 0.172]], "relaxed_in": "r²SCAN+rVV10", "starting_structure": "a calculated one from the Alexandria database", "slab": {"atoms": 18, "thickness_A": 15.9, "surface_cell": {"a": 4.0, "b": 6.94, "gamma": 90.0}}}, "ground_state": {"method": "r²SCAN+rVV10", "program": "dft", "energy_above_hull_meV_per_atom": 2, "magnetic_order": "none"}, "run_times": {"this_property": ["The learned potential PET-OMat, first guess at the structure, which DFT may not use (6 atoms): 10 s on 4 vCPUs (AMD EPYC).", "The learned potential PET-OMat, screening and relaxations of candidate slabs, 2 runs (at most 112 atoms): 82 s (1 face) and 2.9 min (13 faces) on 16 vCPUs (AMD EPYC).", "r²SCAN+rVV10 relaxation in a fixed cell, 2 runs (cell with vacuum, 5 steps): 59 s (18 atoms, 60 k-points) and 1.9 min (24 atoms, 50 k-points) on 16 vCPUs (Intel Xeon).", "r²SCAN+rVV10 single point, 4 runs: from 9 s (6 atoms, 1,568 k-points) to 70 s (24 atoms, 98 k-points, cell with vacuum) on 16 vCPUs, summing to 2.2 min.", "Together these used 2.5 vCPU-hours.", "These runs were for 2 cuts of its faces together."]}}